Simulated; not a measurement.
{"formula": "MgPt7Ge2Bi2", "space_group": "I4/mmm", "property": "orbital make-up of the electronic states", "method": {"name": "r²SCAN, with Löwdin's projections of the states", "program": "our DFT code", "known_error": "In our tests on 61 crystals, our DFT code and VASP agreed within 0.05 eV on a centre and 1 point on a share nine times in ten, but another choice of orbitals often changes a share by 10 to 60% of itself, and typically moves a centre by 0.1 eV, or by 0.3 for an early metal's d and 0.7 for a metal's p."}, "notes": ["Our DFT code projects the states on free atoms' orbitals, made orthogonal by Löwdin's method, and our own script averages over energy, so counts and shares are approximate.", "A shell's centre is the mean energy of the middle 80% of its filled states, over all its element's atoms, and its marks are the means around their 10% and 90% points. Its count includes its share of the bonds, so a formally empty shell has one too.", "Energies are from the Fermi level, and states are counted down to −12 eV, or −17 for Ge 4s, Ge 4p, Bi 6s and Bi 6p. A shell may have gaps between its marks, so its centre is a mean and needn't be a level. Weight in a distant band can pull a mark far out, and the centre too.", "Densities of states are of both spins, and are converged to about 5%, except beside narrow peaks and in dips. Those at the Fermi level are averaged over about 0.1 eV, so beside a steep edge they take in its tail.", "The rest of the states lies in shells that aren't named, such as most elements' outer s, or in no orbital, as between the atoms. Most metals' empty p shells aren't projected on, so their neighbours' counts and shares take in part of that weight.", "These states are calculated without spin–orbit coupling, which would split Bi 6p and Pt 5d."], "structure": {"cell": {"a": 3.949, "c": 30.295}, "sites": [["Mg", "2a", 0, 0, 0], ["Pt", "2b", 0, 0, 0.5], ["Pt", "4e", 0, 0, 0.304], ["Pt", "8g", 0, 0.5, 0.0666], ["Ge", "4e", 0, 0, 0.384], ["Bi", "4e", 0, 0, 0.2104]], "relaxed_in": "r²SCAN", "starting_structure": "a calculated one from the Alexandria database"}, "values": {"filled_shells": {"Pt 5d": {"electrons_per_atom": 9.1, "centre_eV": -3.2, "lower_mark_eV": -5.3, "upper_mark_eV": -1.2}, "Ge 4s": {"electrons_per_atom": 1.5, "centre_eV": -8.66, "lower_mark_eV": -10.4, "upper_mark_eV": -2.2}, "Ge 4p": {"electrons_per_atom": 2.6, "centre_eV": -3.6, "lower_mark_eV": -6.3, "upper_mark_eV": -0.6}, "Bi 6s": {"electrons_per_atom": 1.9, "centre_eV": -11.04, "lower_mark_eV": -12.5, "upper_mark_eV": -4.6}, "Bi 6p": {"electrons_per_atom": 3.0, "centre_eV": -3.51, "lower_mark_eV": -6.2, "upper_mark_eV": -0.7}}, "states_at_the_fermi_level_per_eV_per_atom": 0.43, "mean_states_per_eV_per_atom_in_ranges_from_the_fermi_level": {"−1.5 to 0 eV": 0.7, "−0.3 to 0 eV": 0.52, "0 to 0.3 eV": 0.43, "0 to 1.5 eV": 0.32}, "shares_at_the_fermi_level_percent": {"Pt 5d": 50, "Bi 6p": 17, "Ge 4p": 14, "Ge 4s": 2, "Bi 6s": 2, "the rest": 16}, "states_at_the_fermi_level_per_eV_per_atom_of_its_element": {"Pt 5d": 0.37, "Ge 4s": 0.056, "Ge 4p": 0.36, "Bi 6s": 0.052, "Bi 6p": 0.43}}, "ground_state": {"method": "r²SCAN", "program": "our DFT code", "energy_above_hull_meV_per_atom": 69, "magnetic_order": "none"}, "notes_on_the_results": {"notes": ["Within 1.5 eV of the Fermi level the density of states, per eV and atom and averaged over about 0.1 eV, is highest (0.99) at the lower end of that range. Within 1.5 eV of the Fermi level it is lowest (0.21) at +1.45 eV."]}, "run_times": {"this_property": ["Our DFT code, r²SCAN single point with density of states (12 atoms, 9×9×9 k-mesh, 17×17×17 k-mesh for the density of states): 52 s on 16 vCPUs (AMD EPYC)."]}}